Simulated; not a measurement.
{"formula": "RuRhPt6", "space_group": "P4/mmm", "property": "relaxed structure and formation energy", "method": {"name": "r²SCAN", "program": "dft", "known_error": "On alloys and other crystals with few anions or none in our tests, it missed measured formation enthalpies by 0.05 eV per atom and volumes by 1.5% on average. Its competing phases and elements may have used any of our builds. Put on one zero, their energies agreed within 0.13 meV per atom in nine of ten, but about one magnetic run in fifty ended in another state."}, "notes": ["A learned potential took the relaxation's first steps, and DFT finished it. No distortion of lower symmetry was looked for, except any that an order of spins or orbitals brings, so the crystal may be unstable against one.", "The values with spin–orbit coupling rest on a further run, with no atom moved and the spins started along c. All the others leave it out.", "The hull is built from a list of measured and predicted phases of these elements, in the same method. Most of those were relaxed by a learned potential and then loosely by DFT, which in a few left the potential's cell as it was.", "In our tests the cohesive energies of 22 transition metals missed by 0.4 eV per atom on average, and a compound carries its elements' errors in proportion.", "The states at the Fermi level are averaged over about 0.1 eV.", "A label such as Pt1 counts that element's sites, in the structure's order.", "The formation energy is relative to hcp Ru, fcc Rh and fcc Pt.", "Our list of phases has no other structure of this formula, so none was compared.", "The magnetic orders were compared without spin–orbit coupling, which is strong on Ru, and can change which is lowest.", "r²SCAN can give a metal moments that are too large, or that the real one lacks, and can choose the wrong order."], "structure": {"cell": {"a": 3.916, "c": 7.804}, "sites": [["Ru", "1a", 0, 0, 0], ["Rh", "1b", 0, 0, 0.5], ["Pt", "1c", 0.5, 0.5, 0], ["Pt", "1d", 0.5, 0.5, 0.5], ["Pt", "4i", 0, 0.5, 0.2482]], "relaxed_in": "r²SCAN", "before_relaxation": {"source": "a calculated one from the Alexandria database", "space_group": "P4/mmm", "cell": {"a": 3.934, "c": 7.882}, "sites": [["Ru", "1a", 0, 0, 0], ["Rh", "1b", 0, 0, 0.5], ["Pt", "1c", 0.5, 0.5, 0], ["Pt", "1d", 0.5, 0.5, 0.5], ["Pt", "4i", 0, 0.5, 0.2471]]}}, "values": {"formation_energy_eV_per_atom": 0.003, "energy_above_hull_meV_per_atom": 25, "cohesive_energy_eV_per_atom": 5.72, "band_gap_eV": 0.0, "states_at_fermi_level_per_eV_per_atom": 1.28, "unenhanced_sommerfeld_coefficient_mJ_per_K2_per_mol_of_atoms": 3.01, "density_g_per_cm3": 19.07, "volume_Å3_per_atom": 14.96, "magnetic_order": "antiferromagnetic", "kind_of_order_is_decided_in_this_method": true, "net_moment_μB_per_formula_unit": 0.0, "formation_energy_with_spin_orbit_eV_per_atom": 0.005, "band_gap_with_spin_orbit_eV": 0.0, "states_at_fermi_level_with_spin_orbit_per_eV_per_atom": 1.31, "dimensions_of_bonding": 3, "is_polar": false, "nearest_neighbours_Å": {"Pt–Pt": 2.75, "Ru–Pt": 2.75, "Rh–Pt": 2.77}, "neighbours": {"Ru": "12 Pt (8 at 2.75 and 4 at 2.77 Å) [cuboctahedron]", "Rh": "12 Pt at 2.77 Å [cuboctahedron]", "Pt1": "8 Pt at 2.75 Å and 4 Ru at 2.77 Å [cuboctahedron]", "Pt2": "4 Rh at 2.77 Å and 8 Pt at 2.77 Å [cuboctahedron]", "Pt3": "2 Ru at 2.75 Å, 8 Pt (2 at 2.75 and 6 at 2.77 Å) and 2 Rh at 2.77 Å [cuboctahedron]"}, "shortest_distances_of_other_pairs_Å": {"Ru–Rh": 3.9, "Ru–Ru": 3.92, "Rh–Rh": 3.92}, "lowest_mixture_of_other_formulas": [{"formula": "RhPt4", "space_group": "I4/m", "share_of_atoms": 0.625, "formation_energy_eV_per_atom": -0.02, "structure_is_from": "Alexandria"}, {"formula": "RuPt", "space_group": "P4/nmm", "share_of_atoms": 0.25, "formation_energy_eV_per_atom": -0.037, "structure_is_from": "Alexandria"}, {"formula": "Pt", "share_of_atoms": 0.125}], "energy_above_that_mixture_meV_per_atom": 25}, "run_times": {"relaxation_and_ground_state": ["The learned potential PET-MAD, first guess at the structure, which DFT may not use (8 atoms): 12 s on 4 vCPUs (AMD EPYC).", "r²SCAN single point, 15 runs: from 8 s (8 atoms, 294 k-points, light settings) to 87 s (16 atoms, 196 k-points, spin-polarised, light settings) on 4 vCPUs (Intel Xeon), summing to 7.6 min.", "r²SCAN single point, 7 runs (spin-polarised): from 11 s (16 atoms, 192 k-points, light settings) to 63 s (32 atoms, 144 k-points, light settings) on 16 vCPUs, summing to 3.2 min.", "r²SCAN relaxation (8 atoms, 294 k-points, spin-polarised, 5 steps): 36 s on 16 vCPUs (AMD EPYC).", "r²SCAN single point (32 atoms, 100 k-points, spin-polarised, light settings): 2.2 min on 16 vCPUs (Intel Xeon).", "r²SCAN single point (16 atoms, 147 k-points, spin-polarised, light settings): 2.2 min on 4 vCPUs (Intel Xeon).", "r²SCAN relaxation, 2 runs (16 atoms, spin-polarised): 22 s (160 k-points, 5 steps) and 49 s (400 k-points, 4 steps) on 16 vCPUs (AMD EPYC).", "r²SCAN single point with band energies (16 atoms, 400 k-points, bands at 190 k-points, spin-polarised): 1.7 min on 16 vCPUs (Intel Xeon).", "r²SCAN single point with density of states (16 atoms, 72 k-points, 576-point k-mesh for the density of states, spin-polarised): 17 s on 16 vCPUs (AMD EPYC).", "r²SCAN+SOC single point with density of states (16 atoms, 72 k-points, 576-point k-mesh for the density of states): 65 s on 16 vCPUs (AMD EPYC).", "Together these used 3.4 vCPU-hours."]}}